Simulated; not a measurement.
{"formula": "Sc3Fe7Al2", "space_group": "R-3m", "property": "plasma frequency and Fermi velocity", "method": {"name": "r²SCAN", "program": "The DFT code and BoltzTraP2 26.3.1", "known_error": "In our tests on 28 metals, its plasma frequencies missed the measured ones by 13% in the median and were mostly too high, most of all in the magnets Fe and FeSn, at 1.7 and 2.6 times the measured."}, "notes": ["BoltzTraP2 interpolated the bands from 396 irreducible k-points. The sums over the Fermi surface are at 300 K, without spin–orbit coupling. The plasma frequency is Drude's, unscreened. All electrons are taken to have one mean free path λ, which isn't calculated. Correlations that make electrons heavier are left out.", "These are the figures of the magnetic order that is given, and can change much with that order.", "The remaining notes are on the crystal's structure and ground state.", "r²SCAN puts the magnetic metals Cr, Fe and Co too low in energy beside many of their compounds, so one that has been made can seem unstable, most of all where that element is among its competing phases.", "r²SCAN can give a metal moments that are too large, or that the real one lacks, and can choose the wrong order."], "structure": {"cell": {"a": 5.028, "c": 24.074}, "sites": [["Sc", "3a", 0, 0, 0], ["Sc", "6c", 0, 0, 0.1416], ["Fe", "3b", 0, 0, 0.5], ["Fe", "18h", 0.1664, 0.8336, 0.2486], ["Al", "6c", 0, 0, 0.3329]], "relaxed_in": "r²SCAN", "starting_structure": "a guess, made by putting other elements into a known structure and scaling its cell"}, "values": {"plasma_frequency_eV": 3.46, "rms_fermi_velocity_1e5_m_per_s": 3.4, "resistivity_times_mean_free_path_1e-16_ohm_m2": 16.4, "lowest_plasma_frequency_eV": 2.82, "highest_plasma_frequency_eV": 4.48, "resistivity_times_mean_free_path_along_best_axis_1e-16_ohm_m2": 11.3, "resistivity_times_mean_free_path_along_worst_axis_1e-16_ohm_m2": 21.1, "spin_polarisation_of_current_percent": 55}, "ground_state": {"method": "r²SCAN", "program": "dft", "energy_above_hull_meV_per_atom": 25, "magnetic_order": "ferrimagnetic"}, "notes_on_the_results": {"notes": ["The plasma frequency is 2.82 eV in the ab plane and 4.48 along c, with a root mean square of 3.46.", "The resistivity times λ is 21.1 × 10⁻¹⁶ Ω m² in the ab plane and 11.3 along c, with a harmonic mean of 16.4.", "The mean plasma frequency is 3.05 eV for the majority spin and 1.64 eV for the minority spin, which add in squares. In these sums the two spins have 0.19 and 0.39 states per eV and atom, with root-mean-square velocities of 5.20 and 1.98 × 10⁵ m/s. With one relaxation time, the current's spin polarisation is 55%, in favour of the majority spin."]}, "run_times": {"this_property": ["r²SCAN single point with band energies, 5 runs (12 atoms, 512 k-points, spin-polarised): from 23 s (bands at 58 k-points) to 60 s (bands at 320 k-points) on 16 vCPUs, summing to 3.6 min.", "BoltzTraP2, band interpolation and Boltzmann transport, 3 runs (12 atoms): from 6 s (17 bands, 58 irreducible k-points) to 7 s (17 bands, 396 irreducible k-points) on 4 vCPUs (Intel Xeon), summing to 20 s.", "Together these used 59 vCPU-minutes."]}}